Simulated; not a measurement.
{"formula": "SiC", "space_group": "R3m", "property": "lattice thermal conductivity", "of": {"temperature_K": 600}, "method": {"name": "the phonons' Boltzmann equation with three-phonon, four-phonon and isotope scattering, and wave-like tunnelling between branches, on forces from r²SCAN", "program": "The DFT code, phono3py 4.13 and FourPhonon 1.3, with our own scripts for the force constants", "known_error": "In our test of r²SCAN near 300 K on 44 crystals that are bonded in three dimensions, it lay typically 13% above single crystals' measured values and 50% above polycrystals', and one in ten was off by a factor of 2."}, "notes": ["The conductivity is a mean over directions, for the perfect lattice as it is at 0 K, whether or not that survives to this temperature.", "The force constants were fitted to the forces in 48 randomly displaced supercells, with Born charges found by perturbation theory with r²SCAN.", "The strongest bonds set the cubic forces' share, which says little of a loosely held atom.", "The carriers' medians are weighted by the heat that each mode carries, and that of the free path needn't be the product of the other two. These medians follow whichever modes still carry the heat, so more scattering can raise them.", "Branches are counted from the lowest at each wavevector.", "The phonons' mesh has 147 wavevectors, and a listed mode's share of the heat is that of all its equivalent wavevectors together. The modes nearest Γ also stand for the longer waves that the mesh misses, so their shares, and those of the lowest frequencies, depend on the mesh.", "Tunnelling between branches is in the conductivity, and is left out of the shares of the heat and of the medians.", "Wavevectors q are in the reciprocal axes of the conventional cell.", "The remaining notes are on the crystal's structure and ground state.", "The gap in r²SCAN is typically 20 to 30% too narrow, by our tests."], "caution": "Some of these results are doubtful; see the notes after them.", "values": {"conductivity_W_per_m_K": 140, "conductivity_by_axis_W_per_m_K": null, "isotopically_pure_conductivity_W_per_m_K": 150, "conductivity_in_100_nm_grains_W_per_m_K": 61, "frequency_below_which_heat_is_carried_in_100_nm_grains_cm-1": {"50%": 290, "90%": 472}, "percent_of_heat_by_the_lowest_three_branches_in_100_nm_grains": 12, "lattice_thermal_diffusivity_mm2_per_s": 44, "isochoric_heat_capacity_MJ_per_m3_K": 3.33, "heat_carriers": {"median_free_path_nm": 150, "median_speed_km_per_s": 6.6, "median_lifetime_ps": 15, "percent_of_heat_capacity_that_carries_half_the_heat": 1.7}, "frequency_below_which_heat_is_carried_cm-1": {"50%": 211, "90%": 381}, "percent_of_heat_by_frequency_cm-1": {"0 to 50": 8, "50 to 100": 4, "100 to 150": 28, "150 to 200": 9, "200 to 250": 16, "250 to 300": 12, "300 to 350": 10, "350 to 400": 4, "400 to 450": 3, "450 to 500": 2, "over 500": 4}, "percent_of_heat_by_branch": {"1": 11, "2": 10, "3": 5, "4": 7, "5": 6, "6": 5, "7 to 102": 55}, "modes_that_carry_the_most_heat": [{"branch": 1, "at": "q = (1/7, 0, 0)", "equivalent_wavevectors": 6, "frequency_cm-1": 126, "speed_km_per_s": 6.9, "lifetime_ps": 56, "percent_of_heat": 3.3}, {"branch": 1, "at": "q = (1/7, 0, 1)", "equivalent_wavevectors": 6, "frequency_cm-1": 129, "speed_km_per_s": 6.9, "lifetime_ps": 58, "percent_of_heat": 3.2}, {"branch": 1, "at": "q = (0, 1/7, 1)", "equivalent_wavevectors": 6, "frequency_cm-1": 129, "speed_km_per_s": 6.9, "lifetime_ps": 57, "percent_of_heat": 3.2}, {"branch": 2, "at": "q = (1/7, 0, 0)", "equivalent_wavevectors": 6, "frequency_cm-1": 132, "speed_km_per_s": 6.5, "lifetime_ps": 61, "percent_of_heat": 3.0}, {"branch": 2, "at": "q = (1/7, 0, 1)", "equivalent_wavevectors": 6, "frequency_cm-1": 133, "speed_km_per_s": 6.5, "lifetime_ps": 61, "percent_of_heat": 2.9}, {"branch": 4, "at": "q = (0, 0, 1)", "equivalent_wavevectors": 2, "frequency_cm-1": 38, "speed_km_per_s": 7.2, "lifetime_ps": 450, "percent_of_heat": 2.9}, {"branch": 5, "at": "q = (0, 0, 1)", "equivalent_wavevectors": 2, "frequency_cm-1": 38, "speed_km_per_s": 7.2, "lifetime_ps": 450, "percent_of_heat": 2.9}, {"branch": 2, "at": "q = (0, 1/7, 1)", "equivalent_wavevectors": 6, "frequency_cm-1": 134, "speed_km_per_s": 6.5, "lifetime_ps": 59, "percent_of_heat": 2.9}], "heat_capacity_weighted_anharmonic_linewidth_percent_of_frequency": 0.37, "cubic_forces_at_classical_thermal_displacements_percent_of_harmonic": 14, "four_phonon_percent_of_heat_carrying_phonons_scattering": 4, "tunnelling_percent_of_conductivity": 2}, "structure": {"cell": {"a": 3.078, "c": 128.457}, "sites": [["Si", "3a", 0, 0, 0], ["Si", "3a", 0, 0, 0.0392], ["Si", "3a", 0, 0, 0.0784], ["Si", "3a", 0, 0, 0.1177], ["Si", "3a", 0, 0, 0.1569], ["Si", "3a", 0, 0, 0.1961], ["Si", "3a", 0, 0, 0.2353], ["Si", "3a", 0, 0, 0.2745], ["Si", "3a", 0, 0, 0.3138], ["Si", "3a", 0, 0, 0.3922], ["Si", "3a", 0, 0, 0.4706], ["Si", "3a", 0, 0, 0.549], ["Si", "3a", 0, 0, 0.6275], ["Si", "3a", 0, 0, 0.6863], ["Si", "3a", 0, 0, 0.7647], ["Si", "3a", 0, 0, 0.8432], ["Si", "3a", 0, 0, 0.9216], ["C", "3a", 0, 0, 0.0147], ["C", "3a", 0, 0, 0.0539], ["C", "3a", 0, 0, 0.0931], ["C", "3a", 0, 0, 0.1324], ["C", "3a", 0, 0, 0.1716], ["C", "3a", 0, 0, 0.2108], ["C", "3a", 0, 0, 0.25], ["C", "3a", 0, 0, 0.2892], ["C", "3a", 0, 0, 0.3285], ["C", "3a", 0, 0, 0.4069], ["C", "3a", 0, 0, 0.4854], ["C", "3a", 0, 0, 0.5638], ["C", "3a", 0, 0, 0.6422], ["C", "3a", 0, 0, 0.701], ["C", "3a", 0, 0, 0.7795], ["C", "3a", 0, 0, 0.8579], ["C", "3a", 0, 0, 0.9363]], "relaxed_in": "r²SCAN", "starting_structure": "a measured one from the Crystallography Open Database"}, "ground_state": {"method": "r²SCAN", "program": "dft", "energy_above_hull_meV_per_atom": 0, "magnetic_order": "none"}, "notes_on_the_results": {"notes": ["The values by direction aren't settled, since the mesh of phonons is too coarse for them.", "The conductivity would be 4% higher without four-phonon scattering, and 3% lower in the relaxation-time approximation.", "The grains' walls are taken to scatter every phonon. The conductivity in grains includes 3.3 W/(m K) of tunnelling, which was calculated again with the walls' scattering added to the modes' widths.", "By the fitted force constants, the lowest optical mode at Γ is 56 cm⁻¹, moving the atoms mostly perpendicular to c, with 70% of its kinetic energy on Si and 30% on C; and the lowest mode of the waves that double the cell, at q = (0, 0, 3/2), is 28 cm⁻¹, moving the atoms mostly perpendicular to c, with 70% of its kinetic energy on Si and 30% on C. Under 40 cm⁻¹ the fit can be off by tens of cm⁻¹, and can hide a weak instability. A mode can be low because its atoms are heavy, so these shares needn't show which atom is held most loosely.", "A separate calculation of its harmonic spectrum, by frozen waves, found no imaginary mode at its own wavevectors."]}, "run_times": {"this_property": ["Drawing of randomly displaced supercells: 4 s on 4 vCPUs (AMD EPYC).", "r²SCAN single point, 52 runs: from 12 s (102 atoms, 9 k-points) to 38 s (170 atoms, 15 k-points) on 16 vCPUs, summing to 19 min.", "r²SCAN DFPT permittivity and Born charges with their ground state (34 atoms, 64 k-points, further k-points of its own for the field's response): 90 s on 16 vCPUs (AMD EPYC).", "phono3py and FourPhonon, phonon Boltzmann transport with three-phonon scattering and randomly sampled four-phonon processes, after a fit of force constants to given forces (34 atoms, 147 three-phonon q-points): 8.4 min on 16 vCPUs (AMD EPYC).", "Together these used 7.8 vCPU-hours."]}}